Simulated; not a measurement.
{"formula": "PrRu4P12", "space_group": "Im-3", "property": "relaxed structure and ground state", "method": {"name": "r²SCAN0", "program": "our DFT code", "in_general": "The crystal is relaxed with density functional theory in our DFT code, a plane-wave PAW code, using r²SCAN0, a hybrid of r²SCAN with a quarter of exact exchange, with spin. DFT starts from a learned potential's guess (PET-MAD or PET-OMat) where that lies near the starting structure, and from the starting structure too where the guess goes far. A few collinear magnetic orders are tried wherever a moment survives, and the relaxation keeps the starting symmetry unless such an order lowers it. All this is at 0 K, for perfectly ordered crystals, without zero-point energy, spin–orbit coupling, a Hubbard U or long-range dispersion forces. Here r²SCAN relaxes each crystal first and searches its magnetic orders. r²SCAN0 then relaxes it again on a coarser k-mesh, and its energy is corrected to the usual mesh by the change that r²SCAN shows between the two. In HSE06, where we tested it, that leaves an error of about 2 meV per atom in an insulator, and up to 20 in a metal. Where both functionals give a crystal no moments and a gap of over 0.15 eV, and r²SCAN shows that the coarser mesh displaces its structure, that is corrected in the same way.", "caveats": ["Holding 4f in the core can leave false steps in formation energy against La and Lu, which keep it in the valence. We haven't measured them in r²SCAN0. A frozen 4f shell overstates the lanthanides' contraction. In our r²SCAN tests against measured cells, insulators' volumes were typically 2% too large with Pr or Nd and 1 to 2% too small with Dy to Tm, against 0.5% too large with Y, La or Lu.", "Our PAW files hold the 4f electrons of Pr in the core, as those of a trivalent ion, so its 4f moments and levels are left out unless a method treats that shell by name."]}, "notes": ["Pr is calculated as trivalent, with its 4f electrons held in the core, so their moment and levels are left out. Its PAW file is pslibrary's, regenerated by Quantum ESPRESSO 7.5's atomic code with an added f projector that was set by agreement with VASP.", "Holding 4f in the core can leave false steps in formation energy against La and Lu, which keep it in the valence. We haven't measured them in r²SCAN0. A frozen 4f shell overstates the lanthanides' contraction. In our r²SCAN tests against measured cells, insulators' volumes were typically 2% too large with Pr or Nd and 1 to 2% too small with Dy to Tm, against 0.5% too large with Y, La or Lu.", "r²SCAN0 began from r²SCAN's result, and ran on a coarser k-mesh. Its energy is corrected to the usual mesh by the change that r²SCAN shows between the two, which in a metal leaves it uncertain by 5 to 20 meV per atom."], "values": {"volume_Å3_per_atom": 15.15, "density_g_per_cm3": 5.91, "formation_energy_eV_per_atom": -0.891, "band_gap_eV": 0.0, "magnetic_order_without_4f_moments": "ferromagnetic", "net_spin_moment_without_4f_moments_μB_per_formula_unit": 0.59, "largest_atomic_spin_moment_without_4f_moments_μB": 0.02}, "structure": {"cell": {"a": 8.016}, "sites": [["Pr", "2a", 0, 0, 0], ["Ru", "8c", 0.25, 0.25, 0.25], ["P", "24g", 0, 0.1434, 0.359]], "relaxed_in": "r²SCAN0", "starting_structure": "a calculated one from the Materials Project", "before_relaxation": {"space_group": "Im-3", "cell": {"a": 8.072}, "sites": [["Pr", "2a", 0, 0, 0], ["Ru", "8c", 0.25, 0.25, 0.25], ["P", "24g", 0, 0.1434, 0.3584]]}}, "notes_on_the_results": {"notes": ["Relaxed PrRu₄P₁₂: space group Im-3, 17 atoms in the primitive cell, 15.15 Å³ per atom, 5.91 g/cm³", "Neighbours: Pr has 12 P at 3.10 Å and 8 Ru at 3.47 Å. Ru has 6 P at 2.35 Å and 2 Pr at 3.47 Å [RuP₆ octahedron, angles 82 to 98°]. P has 2 P at 2.26 and 2.30 Å, 2 Ru at 2.35 Å and 1 Pr at 3.10 Å.", "Formation energy: −0.891 eV per atom, from double hcp Pr (space group P6_3/mmc), hcp Ru (space group P6_3/mmc) and black P (space group Cmce; measured enthalpies usually start from red P or else from white P, which lies higher).", "Magnetism: ferromagnetic, with a net moment of 0.59 μB per formula unit (μ₀M = 0.027 T). It lies between the atoms. Pr's 4f moment is left out, since its 4f electrons are held in the core. r²SCAN gives smaller moments or none. These came from a start with parallel high spins in r²SCAN0, which ended 3 meV per atom below its run from r²SCAN's state, before any atom moved. Opposed spins of that size weren't tried, so they may lie lower.", "r²SCAN had relaxed the crystal to 15.51 Å³ per atom.", "Band gap (r²SCAN0): none, so it is a metal."]}, "run_times": {"this_calculation": ["The learned potential PET-OMat, first guess at the structure, which DFT may not use (17 atoms): 8 s on 4 vCPUs (AMD EPYC).", "Our DFT code, r²SCAN single point, 7 runs (17 atoms): from 8 s (4×4×4 k-mesh) to 15 s (7×7×7 k-mesh) on 4 vCPUs, summing to 86 s.", "Our DFT code, r²SCAN single point (17 atoms, 7×7×7 k-mesh, spin-polarised): 14 s on 16 vCPUs (Intel Xeon).", "Our DFT code, r²SCAN relaxation (17 atoms, 6×6×6 k-mesh, 5 steps): 13 s on 16 vCPUs (AMD EPYC).", "Our DFT code, r²SCAN0 single point, 3 runs (17 atoms, 4×4×4 k-mesh): from 36 s to 4.7 min (spin-polarised) on 16 vCPUs, summing to 8.2 min.", "Our DFT code, r²SCAN0 relaxation, 2 runs (17 atoms, 4×4×4 k-mesh, 5 steps): 5.1 min and 5.6 min (spin-polarised) on 16 vCPUs.", "Together these used 5.2 vCPU-hours."]}}